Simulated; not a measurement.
{"formula": "MoCo3", "space_group": "P6_3/mmc", "property": "magnetic moments under pressure", "method": {"name": "r²SCAN, from cells of slightly less and more volume with the shape and atoms relaxed, at 0 K", "program": "dft", "known_error": "In our tests of r²SCAN on three strongly magnetic metals, the net moment's fall with pressure was within 12% of the measured one in two of them, but three times too small in YFe₂, and in 29 crystals whose d ln m/d ln V was 1 or more, another meta-GGA found no magnetic order in half, and typically differed by a factor of two in the rest."}, "notes": ["The remaining notes are on the crystal's structure and ground state.", "r²SCAN puts the magnetic metals Cr, Fe and Co too low in energy beside many of their compounds, so one that has been made can seem unstable, most of all where that element is among its competing phases.", "A non-collinear magnetic order, of which none was calculated, may be lower.", "r²SCAN can give a metal moments that are too large, or that the real one lacks, and can choose the wrong order."], "caution": "The crystal's structure or ground state is in some doubt; see the notes after the results.", "values": {"log_moment_slope_with_log_volume": 2.5, "hydrostatic_bulk_modulus_GPa": 227}, "structure": {"cell": {"a": 5.076, "c": 4.132}, "sites": [["Mo", "2c", "1/3", "2/3", 0.25], ["Co", "6h", 0.8374, 0.6748, 0.25]], "relaxed_in": "r²SCAN", "starting_structure": "a measured one from the Crystallography Open Database"}, "ground_state": {"method": "r²SCAN", "program": "dft", "energy_above_hull_meV_per_atom": 102, "magnetic_order": "antiferromagnetic"}, "notes_on_the_results": {"notes": ["With 2% less and more volume (steps of 0.02 in ln V), and the shape and atoms relaxed, in the same magnetic order, the pressure changes by +4.78 and −4.30 GPa, which is a bulk modulus of 227 GPa. Each 1% of volume changes a by 0.33%, as a mean over directions in its plane, and c by 0.34%.", "The integral of the spin density's size, which is 1.09 μB per atom, changes by −5.02% when squeezed and by +4.99% when stretched, so d ln m/d ln V is 2.50.", "The remaining notes are on the crystal's structure and ground state.", "In its magnetic order, a distortion strains the crystal by up to 0.9% and shifts atoms by up to 0.01 Å, which is averaged out in the structure that is given."]}, "run_times": {"this_property": ["r²SCAN relaxation in a fixed cell, 6 runs (16 atoms, 448 k-points, spin-polarised): from 32 s (1 step) to 3.0 min (3 steps) on 16 vCPUs, summing to 8.4 min."]}}